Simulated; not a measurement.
{"formula": "Sr3P6O6N8", "space_group": "P-3", "property": "point defect", "of": {"defect": "interstitial H"}, "method": {"name": "r²SCAN supercell at one k-point, searched from several starting structures in PBEsol, corrected for its size, and set against HSE06's band edges", "program": "VASP 6.6.1, with our DFT code for the band edges and the permittivity, and pydefect 0.10.1 for the correction", "known_error": "Hydrogen's levels were 0.07 eV from measured ones on average in eight semiconductors, though in wide gaps it came out deep where a shallow state is also seen; formation energies were 0.5 eV off for Schottky and Frenkel pairs, nearly all in halides, and a like calculation of neutral oxygen vacancies was 0.8 eV off."}, "notes": ["Charges from +1 to −1 were calculated, in a supercell of 69 atoms whose images lie 9.5 Å apart. There, at one mean-value k-point, away from Γ, VASP relaxed eleven defect structures with PBEsol, and then, with r²SCAN, the best at each charge that the defect held. A relaxation stops, often at its first step in the second functional, once it is predicted to gain under 4 meV more in the first or 8 meV in the second, and that gain is counted. One that runs out of steps may have up to 50 meV left. The size correction (after Kumagai and Oba) uses a static permittivity of 9.9 to 12.9 by axis.", "Only its likeliest places were calculated, so a lower one may have been missed. Only the nearest neighbours are listed, so longer bonds may be left out. HSE06 often makes so wide a gap too narrow, by a few tenths of an eV or, in the widest, by over 2 eV, so levels may lie further from one edge or both than is given, and one just inside the true gap may be missed. The edges' error also passes into the formation energies of charged states, and of those with a shallow or localised carrier.", "The remaining notes are on the crystal's structure and ground state.", "The gap in r²SCAN is typically 20 to 30% too narrow, by our tests."], "caution": "Some of these results are doubtful; see the notes after them.", "values": {"host_band_gap_eV": 6.01, "stable_charges": [1, -1], "transition_levels": [{"charges": "+1/-1", "above_valence_band_eV": 2.81, "below_conduction_band_eV": 3.2}], "formation_energy_with_fermi_level_at_valence_band_top_eV": {"+1": -1.06, "-1": 4.56}, "formation_energy_with_fermi_level_in_mid_gap_eV": 1.56, "growth_for_these_energies": {"favours_the_defect": "most", "chemical_potentials_from_elements_at_0_K_eV": {"H": -0.71}, "in_equilibrium_with": ["H₂ gas at 1000 K and 1 bar"]}}, "structure": {"cell": {"a": 7.312, "c": 6.031}, "sites": [["Sr", "1a", 0, 0, 0], ["Sr", "2d", "1/3", "2/3", 0.1158], ["P", "6g", 0.176, 0.3982, 0.6104], ["O", "6g", 0.0739, 0.3641, 0.8387], ["N", "2d", "1/3", "2/3", 0.58], ["N", "6g", 0.0275, 0.3302, 0.3942]], "relaxed_in": "r²SCAN", "starting_structure": "a measured one from the Crystallography Open Database"}, "ground_state": {"method": "r²SCAN", "program": "our DFT code", "energy_above_hull_meV_per_atom": 0, "magnetic_order": "none"}, "notes_on_the_results": {"notes": ["Aligned by the mean electrostatic potential, HSE06's valence-band top lies 0.63 eV below r²SCAN's, and its conduction-band bottom 0.24 eV above r²SCAN's, whose gap is 5.14 eV with the supercell's settings. Unless it is said below, a deep level stays put while those edges move, so its depth changes by that edge's shift.", "The level (+1/−1) takes more than one electron at once (negative U), and there the charge 0 lies 1.06 eV higher with its hole self-trapped (and its self-interaction taken out).", "At a charge of +1, it has 1 N at 1.03 Å. At a charge of −1, it has 1 P at 1.42 Å, and one P atom has moved 0.9 Å towards it.", "These further numbers aren't settled. The distortion that traps the hole costs 2.40 eV, so that its light would peak at 1.87 eV.", "With the Fermi level at the valence-band top, the formation energy is 2.81 eV at a charge of 0. By these runs that charge is never stable.", "H₂ is taken as no richer than at 1000 K and 1 bar, and all else is at 0 K. Steam and hydrogen's other gaseous compounds are counted only as solids at 0 K, so in a crystal that hydrogen reduces easily the true formation energy is higher. With the Fermi level less than 1.06 eV above the valence-band top, or less than 1.45 eV below the conduction-band bottom, its energy is below zero, so it would form until it had pushed the Fermi level back."]}, "run_times": {"this_property": ["Our DFT code, r²SCAN single point (23 atoms, 4×4×4 k-mesh): 12 s on 4 vCPUs (AMD EPYC).", "Our DFT code, HSE06 single point with band energies (23 atoms, 3×3×3 k-mesh, bands at 2 k-points): 49 s on 16 vCPUs (AMD EPYC).", "Our DFT code, r²SCAN single point with band energies (23 atoms, 80 k-points, bands at 4 k-points): 10 s on 4 vCPUs (AMD EPYC).", "Our DFT code, r²SCAN DFPT Γ-point phonons, permittivity and Born charges with their ground state (23 atoms, 4×4×4 k-mesh, further k-points of its own for the field's response): 53 s on 16 vCPUs (AMD EPYC).", "pydefect, finite-size charge corrections, 17 runs: 2 to 4 s each on 4 vCPUs (AMD EPYC), summing to 46 s.", "Its runs, timed or not, include those on the perfect crystal, and any on an element, but not those behind its hull of competing phases."]}}